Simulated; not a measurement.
{"formula": "C16H19ClFN", "space_group": "P-1", "property": "Bader charges", "method": {"name": "r²SCAN+rVV10, with Bader's analysis of the density", "program": "our DFT code", "known_error": "In our tests on over 100 crystals, our DFT code's and VASP's mean charges of an element differed by 0.01 e in the median, and by about 0.3 e at most, in perchlorates, where our DFT code's match a calculation with all the electrons."}, "notes": ["Sites are numbered by element in the order of the structure's list, and are given only where an element's atoms differ by 0.05 e or more.", "A Bader charge is not an oxidation state: in a salt it's usually smaller, and in an alloy it also counts how the atoms share the space.", "Our own script averages the atoms' charges, and gives any maximum of the density on a bond between two like atoms of a non-metal or metalloid to those atoms.", "The remaining notes are on the crystal's structure and ground state.", "In a crystal of molecules, the gap in r²SCAN+rVV10 was typically 35 to 45% narrower than by G₀W₀ in our tests."], "structure": {"cell": {"a": 6.679, "b": 9.887, "c": 11.835, "alpha": 111.94, "beta": 90.13, "gamma": 104.13}, "sites": [["C", "2i", 0.0131, 0.1487, 0.3885], ["C", "2i", 0.0419, 0.0739, 0.2668], ["C", "2i", 0.0818, 0.332, 0.9536], ["C", "2i", 0.1073, 0.2596, 0.0312], ["C", "2i", 0.1105, 0.232, 0.6135], ["C", "2i", 0.147, 0.1563, 0.4827], ["C", "2i", 0.2059, 0.0072, 0.239], ["C", "2i", 0.2124, 0.4547, 0.8085], ["C", "2i", 0.2367, 0.4908, 0.6125], ["C", "2i", 0.2366, 0.3623, 0.881], ["C", "2i", 0.2856, 0.2116, 0.0331], ["C", "2i", 0.31, 0.0879, 0.4536], ["C", "2i", 0.34, 0.014, 0.3321], ["C", "2i", 0.3854, 0.6455, 0.6681], ["C", "2i", 0.4166, 0.315, 0.8841], ["C", "2i", 0.4383, 0.2377, 0.9583], ["H", "2i", 0.0469, 0.7547, 0.3789], ["H", "2i", 0.0594, 0.6334, 0.0506], ["H", "2i", -0.0114, 0.2415, 0.0904], ["H", "2i", 0.0647, 0.9335, 0.8057], ["H", "2i", 0.1148, 0.7993, 0.5886], ["H", "2i", 0.0556, 0.4695, 0.8074], ["H", "2i", 0.0757, 0.4972, 0.6103], ["H", "2i", 0.1369, 0.1676, 0.6667], ["H", "2i", 0.2275, 0.9485, 0.1442], ["H", "2i", 0.2719, 0.4369, 0.5188], ["H", "2i", 0.3074, 0.1557, 0.0935], ["H", "2i", 0.3229, 0.5658, 0.8484], ["H", "2i", 0.4034, 0.6943, 0.5987], ["H", "2i", 0.415, 0.0951, 0.5269], ["H", "2i", 0.4095, 0.382, 0.6732], ["H", "2i", 0.4674, 0.9615, 0.3095], ["H", "2i", 0.4224, 0.7997, 0.0398], ["H", "2i", 0.4601, 0.6604, 0.1709], ["H", "2i", 0.4632, 0.3572, 0.299], ["N", "2i", 0.2534, 0.3886, 0.6771], ["Cl", "2i", 0.2938, 0.5946, 0.3499], ["F", "2i", 0.3065, 0.7426, 0.7679]], "relaxed_in": "r²SCAN+rVV10", "starting_structure": "a measured one from the Crystallography Open Database"}, "values": {"mean_charges_e": {"C": 0.05, "H": 0.09, "N": -1.06, "Cl": -0.77, "F": -0.68}, "charges_of_unlike_sites_e": {"C1": -0.05, "C2": -0.04, "C3": -0.04, "C4": -0.03, "C5": 0.24, "C6": -0.02, "C7": -0.04, "C8": 0.26, "C9": 0.24, "C10": -0.03, "C11": -0.04, "C12": -0.04, "C13": -0.03, "C14": 0.48, "C15": -0.06, "C16": -0.05, "H1": 0.11, "H2": 0.04, "H3": 0.06, "H4": 0.06, "H5": 0.06, "H6": 0.09, "H7": 0.11, "H8": 0.07, "H9": 0.04, "H10": 0.09, "H11": 0.06, "H12": 0.08, "H13": 0.09, "H14": 0.06, "H15": 0.48, "H16": 0.05, "H17": 0.03, "H18": 0.09, "H19": 0.09}, "mean_basin_volumes_Å3": {"C": 10.4, "H": 6.1, "N": 8.5, "Cl": 35.3, "F": 16.2}}, "ground_state": {"method": "r²SCAN+rVV10", "program": "our DFT code", "energy_above_hull_meV_per_atom": 161, "magnetic_order": "none"}, "notes_on_the_results": {"notes": ["The remaining notes are on the crystal's structure and ground state.", "Its volume ends 8% smaller than in the measured structure from which it began. The calculation leaves out thermal and zero-point expansion."]}, "run_times": {"this_property": ["Our DFT code, r²SCAN+rVV10 single point with Bader charges (76 atoms, 72 k-points): 70 s on 16 vCPUs (Intel Xeon)."]}}